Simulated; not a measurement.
{"formula": "BaBiAuSe3", "space_group": "P2_1/m", "property": "effective masses", "method": {"name": "r²SCAN+rVV10 without spin–orbit coupling or phonons, as the bare bands' conductivity masses, averaged over each edge's carriers at 300 K", "program": "The DFT code and BoltzTraP2 26.3.1"}, "notes": ["A carrier's mass is the harmonic mean over directions.", "The distance to the next band is the least at one k-point, among the states within 0.1 eV of the edge.", "Spin–orbit coupling on its heavy atoms can change the masses markedly.", "Values are capped at 50 mₑ. A heavier mass is only rough, and the interpolation's noise can make it far too light.", "Coordinates of k are in the reciprocal axes of the conventional cell.", "The remaining notes are on the crystal's structure and ground state.", "The ground state's two gaps alone don't show whether spin–orbit coupling has inverted the bands.", "Without spin–orbit coupling, the gap in r²SCAN+rVV10 of a compound of Pb, Bi or Po can be far wider than the real one, as it is in PbTe and Bi₂Te₃.", "With spin–orbit coupling a gap in r²SCAN+rVV10 is usually too narrow, unless the bands are inverted, so it needn't be nearer the real one than the gap without."], "caution": "Some of these results are doubtful; see the notes after them.", "values": {"electron_mass_mₑ": 0.39, "electron_masses_by_direction_mₑ": {"along b": 0.29, "at 3° from a": 0.31, "at 3° from the normal to the ab plane": 1.1}, "electron_density_of_states_mass_mₑ": 0.49, "effective_density_of_conduction_states_at_300_K_per_cm3": 8.7e+18, "conduction_bottom_at": "Γ", "distance_to_the_next_conduction_band_eV": 0.44, "hole_mass_mₑ": 1.1, "hole_masses_by_direction_mₑ": {"along b": 0.41, "along a": 4.9, "normal to the ab plane": "over 50"}, "hole_density_of_states_mass_mₑ": 2.9, "effective_density_of_valence_states_at_300_K_per_cm3": 1.2e+20, "valence_top_at": "zone-boundary point k = (0, 0, 0.5)", "distance_to_the_next_valence_band_eV": 0.49}, "structure": {"cell": {"a": 8.677, "b": 4.278, "c": 9.463, "beta": 104.02}, "sites": [["Ba", "2e", 0.191, 0.25, 0.2516], ["Bi", "2e", 0.6733, 0.25, 0.154], ["Au", "2e", 0.0869, 0.25, 0.5813], ["Se", "2e", 0.1016, 0.25, 0.8752], ["Se", "2e", 0.5596, 0.25, 0.8402], ["Se", "2e", 0.745, 0.25, 0.4759]], "relaxed_in": "r²SCAN+rVV10", "starting_structure": "a calculated one from the Alexandria database"}, "ground_state": {"method": "r²SCAN+rVV10", "program": "dft", "energy_above_hull_meV_per_atom": 78, "magnetic_order": "none"}, "notes_on_the_results": {"notes": ["The valence band comes within 0.02 eV of its top at Γ too.", "Holes, whose edge lies at the zone-boundary point k = (0, 0, 0.5): 0.41 mₑ along b, 4.90 along a and 59 normal to the ab plane, with a harmonic mean of 1.12. Their band comes within 0.02 eV of that edge at Γ, where the gap counts as direct. Their density-of-states mass, with all bands and valleys, is 2.92 mₑ. At the edge's own wavevector, the next band lies 0.72 eV lower. Among the states within 0.1 eV of the edge, that vertical distance falls to about 0.49 eV.", "HSE06 puts the conduction bottom near k = (0.52, 0, −0.43), so the electrons' masses may differ from these.", "Spin–orbit coupling may invert these bands, which would make these masses false.", "With spin–orbit coupling the conduction bottom is at the zone-boundary point k = (0.5, 0, −0.5), so the electrons' masses may differ from these.", "The remaining notes are on the crystal's structure and ground state.", "Started from a learned potential's guess instead, DFT relaxes the crystal into another form, with space group P2_1/m and 27.75 Å³ per atom, which is 11 meV per atom lower, and which the energy above the hull doesn't count."], "on_the_method": {"known_error": "Spin–orbit coupling takes much of this crystal's gap, so these masses can be far off, which our tests don't cover."}}, "run_times": {"this_property": ["r²SCAN+rVV10 single point with band energies, 6 runs (12 atoms, 72 k-points): from 12 s (bands at 50 k-points) to 27 s (bands at 320 k-points) on 16 vCPUs (AMD EPYC), summing to 2.1 min.", "BoltzTraP2, band interpolation and Boltzmann transport (12 atoms, 3 bands, 664 irreducible k-points): 28 s on 4 vCPUs (AMD EPYC).", "Together these used 36 vCPU-minutes."]}}